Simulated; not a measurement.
{"formula": "CrH", "space_group": "P6_3/mmc", "property": "the elastic constants, and the bulk, shear and Young's moduli", "method": {"name": "small strains, starting from the crystal as relaxed in revTPSS", "program": "VASP 6.6.1", "run_in": "revTPSS", "as_run": ["VASP strained the relaxed crystal, in revTPSS."], "in_general": "The cell is strained slightly along each independent direction, its atoms are relaxed, and the elastic constants are read from the stresses, in the ground state's own method and magnetic order. The moduli are Hill's means for a dense polycrystal at 0 K. They say how a perfect crystal gives at first, and nothing of when it yields or breaks. Our DFT code, VASP or ABINIT gives the forces and stresses, and our own scripts fit the constants to them. Outside our DFT code they also relax the atoms, and they correct VASP's stress for its cutoff."}, "notes": ["VASP strained the relaxed crystal, in revTPSS."], "structure": {"cell": {"a": 2.653, "c": 4.32}, "sites": [["Cr", "2c", "1/3", "2/3", 0.25], ["H", "2a", 0, 0, 0]], "relaxed_in": "revTPSS", "starting_structure": "a calculated one from the Alexandria database"}, "values": {"bulk_modulus_in_GPa": 266, "shear_modulus_in_GPa": 168, "Young's_modulus_in_GPa": 417}, "notes_on_the_results": {"notes": ["Elastic constants in GPa (atoms relaxed under strains of about 2%, x along a and y in the plane of a and b): C₁₁ = 461, C₁₂ = 178, C₁₃ = 156, C₃₃ = 492, C₄₄ = 201.", "A polycrystal, by Hill's mean: bulk modulus 266 GPa, shear modulus 168 GPa, Young's modulus 417 GPa, Poisson's ratio 0.24."]}, "run_times": {"this_calculation": ["The learned potential PET-OMat, finite-difference Hessian to precondition DFT's relaxation, 4 runs (4 atoms): 1 to 10 s each on 4 vCPUs (AMD EPYC), summing to 21 s.", "VASP, revTPSS relaxation in a fixed cell for the elastic constants, 2 runs (4 atoms, 13,328 k-points, 1 step): 47 to 82 s each on 16 vCPUs.", "VASP, revTPSS relaxation in a fixed cell for the elastic constants, 2 runs (4 atoms, 13,328 k-points): 10 min (4 steps) and 10 min (3 steps) on 32 vCPUs (Intel Xeon).", "Together these used 12 vCPU-hours."]}}